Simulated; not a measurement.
{"formula": "C7H15ClN2O", "space_group": "P2_1", "property": "Bader charges", "method": {"name": "r²SCAN+rVV10, with Bader's analysis of the density", "program": "our DFT code", "known_error": "In our tests on over 100 crystals, our DFT code's and VASP's mean charges of an element differed by 0.01 e in the median, and by about 0.3 e at most, in perchlorates, where our DFT code's match a calculation with all the electrons."}, "notes": ["Sites are numbered by element in the order of the structure's list, and are given only where an element's atoms differ by 0.05 e or more.", "A Bader charge is not an oxidation state: in a salt it's usually smaller, and in an alloy it also counts how the atoms share the space.", "Our own script averages the atoms' charges, and gives any maximum of the density on a bond between two like atoms of a non-metal or metalloid to those atoms.", "The remaining notes are on the crystal's structure and ground state.", "In a crystal of molecules, the gap in r²SCAN+rVV10 was typically 35 to 45% narrower than by G₀W₀ in our tests."], "structure": {"cell": {"a": 7.146, "b": 8.771, "c": 7.758, "beta": 106.22}, "sites": [["C", "2a", 0.0711, -0.0025, 0.2549], ["C", "2a", 0.0769, 0.8441, 0.1872], ["C", "2a", 0.1002, 0, 0.4601], ["C", "2a", 0.2664, 0.9268, 0.8614], ["C", "2a", 0.3037, 0.9436, 0.5535], ["C", "2a", 0.3966, 0.16, 0.7659], ["C", "2a", 0.4117, 0.4281, 0.1895], ["H", "2a", 0.0716, 0.5466, 0.8109], ["H", "2a", 0.0812, 0.1198, 0.4926], ["H", "2a", 0.1669, 0.4497, 0.5521], ["H", "2a", 0.1225, 0.9782, 0.821], ["H", "2a", 0.1828, 0.0663, 0.2196], ["H", "2a", 0.2566, 0.804, 0.8407], ["H", "2a", 0.2506, 0.2077, 0.7314], ["H", "2a", 0.3058, 0.8189, 0.5532], ["H", "2a", 0.3423, 0.9543, 1.0003], ["H", "2a", 0.3246, 0.4794, 0.2691], ["H", "2a", 0.3537, 0.4593, 0.0487], ["H", "2a", 0.4065, 0.9865, 0.484], ["H", "2a", 0.4202, 0.3048, 0.2062], ["H", "2a", 0.4725, 0.1855, 0.9052], ["H", "2a", 0.4781, 0.2047, 0.6778], ["O", "2a", 0.0379, 0.4063, 0.4918], ["N", "2a", 0.0796, 0.7211, 0.1346], ["N", "2a", 0.3852, 0.9904, 0.747], ["Cl", "2a", 0.4072, 0.5522, 0.7221]], "relaxed_in": "r²SCAN+rVV10", "starting_structure": "a measured one from the Crystallography Open Database"}, "values": {"mean_charges_e": {"C": 0.35, "H": 0.12, "O": -1.18, "N": -1.18, "Cl": -0.78}, "charges_of_unlike_sites_e": {"C1": 0.07, "C2": 0.94, "C3": 0.58, "C4": 0.21, "C5": 0.21, "C6": 0.25, "C7": 0.21, "H1": 0.12, "H2": 0.06, "H3": 0.6, "H4": 0.09, "H5": 0.1, "H6": 0.09, "H7": 0.08, "H8": 0.1, "H9": 0.09, "H10": 0.08, "H11": 0.08, "H12": 0.11, "H13": 0.1, "H14": 0.08, "H15": 0.07, "N1": -1.32, "N2": -1.04}, "mean_basin_volumes_Å3": {"C": 8.5, "H": 5.7, "O": 16.9, "N": 15.7, "Cl": 33.4}}, "ground_state": {"method": "r²SCAN+rVV10", "program": "our DFT code", "energy_above_hull_meV_per_atom": 179, "magnetic_order": "none"}, "notes_on_the_results": {"notes": ["The basins leave out 3% of the cell, where the density is under 0.001 electrons per bohr³."]}, "run_times": {"this_property": ["Our DFT code, r²SCAN+rVV10 single point with Bader charges (52 atoms, 90 k-points): 33 s on 16 vCPUs (AMD EPYC)."]}}